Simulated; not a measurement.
{"subject": "A step of wet etching: the Si–N bond of Si(CH₃)(NH₂)₂–NHSiH₃, attacked in water by water, helped by NH₃, with 3 further water molecules", "context": "The cluster is a free molecule that stands for one site of SiCN, with no lattice to hold it. The etchant is met in ammonia and the SC-1 clean. Clusters and etchants are crossed systematically, so this needn't be a workable etch, and one step's rate isn't a film's etch rate.", "cluster_smiles": "C[Si:1](N)(N)[NH:2][SiH3]", "etchant_smiles": "[OH2:3].N", "numbered_atoms": "1 is the centre, 2 leaves it, and 3 or an atom like it attacks. Protons on N, O, S and halogens are free to move, so the names are of the starting forms.", "total_charge": 0, "method": {"search": "A learned potential (OrbMol-v2), with a correction for the solvent that we fitted to DFT, searched at random for the complexes, intermediates and saddles, with protons passing directly or by way of the other molecules. It kept only paths on which the named etchant breaks the named bond, though a water may bind the centre too, and which leave the cluster's other bonds whole. So an attack by another of the molecules, on another bond or on a capping group may be faster. Most of that search ran on a quicker network that we taught to copy the potential, which then refined the lowest. All structures are closed shells, so no path by way of radicals, or of the solid's own electrons and holes, was searched.", "structures_and_vibrations": "B3LYP-D4 in PySCF, in a C-PCM continuum of water with SMD's radii (but at least 2 Å for metals), then converged the lowest candidates, followed each saddle downhill to both its ends by relaxations in short steps, and gave the vibrations, by differences of its forces. Its basis is def2-SVP on H to F, and def2-TZVP on heavier atoms without the main groups' f functions, with diffuse functions on N, chalcogens and halogens. Every structure, vibration and energy here is from DFT or beyond. ", "energies": "Final energies are single points by PySCF, in the def2-TZVPD basis with density fitting, in SMD's continuum of water at 25 °C, with SMD18's radii for Br and I and at least 2 Å for each metal. Elements past Kr have def2's scalar-relativistic core potentials, and there is no other relativity, no spin–orbit coupling and no counterpoise correction. The second continuum is C-PCM, with 1.2 times the van der Waals radii (1.32 Å for H, and at least 2.4 Å for metals) and no surface tensions. The values in a vacuum are on the same structures. There most ions with two or more negative charges don't bind their last electrons, which only the basis holds in. CCSD(T) is a composite estimate of its basis limit in a vacuum, with ωB97M-V's solvation energy added: Hartree–Fock in quadruple zeta, MP2's correlation extrapolated from triple and quadruple zeta (both by PySCF), and Psi4's DLPNO-CCSD(T) less its local MP2 in triple zeta, with its normal cut-offs, but for a tight one on pairs and looser ones on triples. The bases are jun-cc-pV(n+d)Z for H, B to F and Al to Cl, cc-pwCVnZ for the d block, and aug-cc-pwCVnZ less its highest diffuse shell for the heavier p block, with core potentials from Cu on. The d block's outer cores and the heavier p block's d shells are correlated, and other cores are frozen. On 14 small reactions of ours, the local approximation was 0.014 eV (0.6% of their mean size) from canonical CCSD(T) on average, and at most 0.04 eV (3%), and bound every complex a little too weakly.", "charges_and_bond_orders": "Charges, Wiberg's bond orders (both in intrinsic atomic orbitals) and frontier levels are ωB97M-V's in SMD. Atoms are numbered by their lines in that point's own structure, and angles are in degrees.", "free_energies": "A free energy adds to each method's energy the zero-point and thermal terms of a rigid rotor and harmonic oscillator, with Grimme's free-rotor entropy for soft modes, at 1 mol/L. Each state is the lowest arrangement that was found for it, with no symmetry number or entropy of conformers, so values are for one bond. Changes of conformer and of hydrogen bonds, the moves of protons away from an intermediate's centre or within the reactants' and products' complexes, and a metal's uptake of water are all taken to be fast.", "barriers_and_rates": "The barrier is the largest rise in free energy along the path, from the separate reactants, their complex, or any intermediate that is reached before that rise's top. B3LYP-D4, with estimated thermal terms, judges which minima off the path are so reached. But where such a minimum seemed deep enough to raise the barrier, and its way in lay within about 30 kJ/mol of that top, ωB97M-V at 25 °C settles it for all methods. Every method's barrier is along the path that is lowest by ωB97M-V, which needn't be its own lowest. Rates are Eyring's, with no tunnelling or recrossing. The continuum is that of pure water at 25 °C at every temperature, which is a rough stand-in for a hot or concentrated bath, and its own entropy is counted in the energy. Bringing molecules together costs a gas's entropy here, so a barrier from the separate reactants probably grows too fast with temperature, by roughly 15 kJ/mol in 100 K, and these rates give no reliable activation energy."}, "known_errors": "These calculations missed their check against measurements, in every method. On 31 measured rates of molecules in water, ωB97M-V's barriers are 13 kJ/mol (17%) off on average, which is over a hundredfold in rate. It orders 49 of 53 clearly different pairs of molecules' rates rightly, but its differences are about as far off as the measured ones are large. Against 19 etch rates of Si, Ge and their compounds, each taken as one site's barrier, it's 27 kJ/mol (30%) off, and orders only 16 of 21 clear pairs rightly, so it doesn't predict selectivities. Its 22 activation energies are 30 kJ/mol (51%) too low on average. No molecule tested an oxidation, fluoride's attack on Si, or any bond of Si or Ge but Si–O, and nothing tested HfO₂, ZrO₂, a low-k film or any III–V compound but AlN. For Si–N bonds, ωB97M-V's barriers are 38 kJ/mol (40%) too low on average against six etch rates of silicon nitride, and they wrongly make it faster than silica in dilute HF. Water's own path also runs in such a bath, so a barrier above water's doesn't mean that this etchant slows the step. In our own tests, three new searches in place of the one, with an earlier and less thorough way of following them up, moved 102 barriers by 4 kJ/mol (6%) on average, 13 of them by over 10, and by at most 26. Converging and vibrating the structures again in a triple-zeta basis on every atom moved 21 smaller cases' barriers by 1.2 kJ/mol (1.4%) on average, and by at most 4. The forces leave out the grid's response. Adding it, on a finer grid, moved 34 structures' free energies by 0.3 kJ/mol on average (0.4% of a typical barrier), and by at most 3.", "separate_reactants": {"about": "The zero of every level is the cluster alone at 1 mol/L, and the etchant together with its waters at 1 mol/L, each in the continuum.", "cluster": {"centre": "Si2", "centre's_charge": 1.68, "centre's_neighbours": [{"atoms": "Si2–N5", "group": "NH(Si), which leaves", "length_ang": 1.739, "bond_order": 0.75, "charge": -1.2, "hydrogen_bonds_accepted": 0}, {"atoms": "Si2–C1", "group": "CH₃", "length_ang": 1.864, "bond_order": 0.79, "charge": -0.93, "angle_from_the_leaving_atom": 107}, {"atoms": "Si2–N3", "group": "NH₂", "length_ang": 1.724, "bond_order": 0.81, "charge": -1.04, "hydrogen_bonds_accepted": 0, "angle_from_the_leaving_atom": 103}, {"atoms": "Si2–N4", "group": "NH₂", "length_ang": 1.727, "bond_order": 0.82, "charge": -1.05, "hydrogen_bonds_accepted": 0, "angle_from_the_leaving_atom": 118}], "highest_filled_eV": -9.227, "lowest_empty_eV": 0.889}, "etchant_with_its_waters": {"molecules": "NH₃ + 4 H₂O", "highest_filled_eV": -10.638, "imaginary_modes_counted_as_real_per_cm": ["34i"]}}, "mechanism": "associative: the centre takes a new group, and the bond breaks afterwards", "lowest_path_found": [{"point": "the reactants' complex", "molecules": "Si₂CH₁₁N₃ + NH₃ + 4 H₂O", "free_energy_at_25_C_kJ_per_mol": {"ωB97M-V": 18.6, "PBE0-D3(BJ)": 10.1, "r²SCAN-D4": 10.4, "LC-ωPBE-D3(BJ)": 16.6, "ωB97M-V in C-PCM": 27.0}, "energy_without_thermal_terms_by_ωB97M-V_kJ_per_mol": -47.1, "centre": "Si2", "centre's_charge": 1.69, "centre's_neighbours": [{"atoms": "Si2–N5", "group": "NH(Si), which leaves", "length_ang": 1.721, "bond_order": 0.8, "charge": -1.18, "hydrogen_bonds_accepted": 0}, {"atoms": "Si2–C1", "group": "CH₃", "length_ang": 1.863, "bond_order": 0.8, "charge": -0.93, "angle_from_the_leaving_atom": 107}, {"atoms": "Si2–N3", "group": "NH₂", "length_ang": 1.745, "bond_order": 0.77, "charge": -1.01, "hydrogen_bonds_accepted": 1, "angle_from_the_leaving_atom": 109}, {"atoms": "Si2–N4", "group": "NH₂", "length_ang": 1.744, "bond_order": 0.77, "charge": -1.01, "hydrogen_bonds_accepted": 1, "angle_from_the_leaving_atom": 109}]}, {"point": "saddle 1", "what": "Between the two ends of its descents, Si2–O10 forms and H30 moves from O10 to N8.", "unstable_mode_per_cm": "835i", "that_mode_mostly_changes": ["O10–H30", "N8–H30"], "free_energy_at_25_C_kJ_per_mol": {"ωB97M-V": 78.6, "PBE0-D3(BJ)": 68.6, "r²SCAN-D4": 61.6, "LC-ωPBE-D3(BJ)": 74.1, "ωB97M-V in C-PCM": 81.8}, "energy_without_thermal_terms_by_ωB97M-V_kJ_per_mol": 8.5, "note": "By ωB97M-V, with the thermal terms, it lies under a neighbouring minimum, and so is no barrier from that side.", "centre": "Si2", "centre's_charge": 1.64, "centre's_neighbours": [{"atoms": "Si2–N5", "group": "NH(Si), which leaves", "length_ang": 1.752, "bond_order": 0.75, "charge": -1.17, "hydrogen_bonds_accepted": 0}, {"atoms": "Si2–C1", "group": "CH₃", "length_ang": 1.891, "bond_order": 0.77, "charge": -0.91, "angle_from_the_leaving_atom": 117}, {"atoms": "Si2–N3", "group": "NH₂", "length_ang": 1.768, "bond_order": 0.74, "charge": -0.99, "hydrogen_bonds_accepted": 1, "angle_from_the_leaving_atom": 122}, {"atoms": "Si2–N4", "group": "NH₂", "length_ang": 1.842, "bond_order": 0.62, "charge": -0.98, "hydrogen_bonds_accepted": 1, "angle_from_the_leaving_atom": 93}, {"atoms": "Si2–O10", "group": "OH", "length_ang": 2.058, "bond_order": 0.32, "charge": -0.8, "hydrogen_bonds_accepted": 1, "angle_from_the_leaving_atom": 82}], "other_changing_bonds": [{"atoms": "N8–H30", "length_ang": 1.274, "bond_order": 0.46}, {"atoms": "O10–H30", "length_ang": 1.229, "bond_order": 0.41}]}, {"point": "intermediate 1", "what": "an adduct", "molecules": "Si₂CH₁₂N₃O⁻ + NH₄⁺ + 3 H₂O", "free_energy_at_25_C_kJ_per_mol": {"ωB97M-V": 80.6, "PBE0-D3(BJ)": 71.1, "r²SCAN-D4": 64.3, "LC-ωPBE-D3(BJ)": 77.0, "ωB97M-V in C-PCM": 83.8}, "energy_without_thermal_terms_by_ωB97M-V_kJ_per_mol": -1.4, "centre": "Si2", "centre's_charge": 1.64, "centre's_neighbours": [{"atoms": "Si2–N5", "group": "NH(Si), which leaves", "length_ang": 1.764, "bond_order": 0.73, "charge": -1.17, "hydrogen_bonds_accepted": 0}, {"atoms": "Si2–C1", "group": "CH₃", "length_ang": 1.902, "bond_order": 0.75, "charge": -0.91, "angle_from_the_leaving_atom": 119}, {"atoms": "Si2–N3", "group": "NH₂", "length_ang": 1.781, "bond_order": 0.71, "charge": -0.99, "hydrogen_bonds_accepted": 1, "angle_from_the_leaving_atom": 123}, {"atoms": "Si2–N4", "group": "NH₂", "length_ang": 1.886, "bond_order": 0.57, "charge": -0.97, "hydrogen_bonds_accepted": 1, "angle_from_the_leaving_atom": 90}, {"atoms": "Si2–O10", "group": "OH", "length_ang": 1.887, "bond_order": 0.44, "charge": -0.88, "hydrogen_bonds_accepted": 1, "angle_from_the_leaving_atom": 84}]}, {"point": "saddle 2", "what": "Between the two ends of its descents, H33 moves from O11 to N4.", "unstable_mode_per_cm": "908i", "that_mode_mostly_changes": ["N4–H33", "O11–H33"], "free_energy_at_25_C_kJ_per_mol": {"ωB97M-V": 80.4, "PBE0-D3(BJ)": 67.6, "r²SCAN-D4": 58.7, "LC-ωPBE-D3(BJ)": 73.8, "ωB97M-V in C-PCM": 86.0}, "energy_without_thermal_terms_by_ωB97M-V_kJ_per_mol": 4.7, "note": "By ωB97M-V, with the thermal terms, it lies under a neighbouring minimum, and so is no barrier from that side.", "centre": "Si2", "centre's_charge": 1.64, "centre's_neighbours": [{"atoms": "Si2–N5", "group": "NH(Si), which leaves", "length_ang": 1.762, "bond_order": 0.73, "charge": -1.17, "hydrogen_bonds_accepted": 0}, {"atoms": "Si2–C1", "group": "CH₃", "length_ang": 1.898, "bond_order": 0.76, "charge": -0.91, "angle_from_the_leaving_atom": 119}, {"atoms": "Si2–N3", "group": "NH₂", "length_ang": 1.777, "bond_order": 0.72, "charge": -0.99, "hydrogen_bonds_accepted": 1, "angle_from_the_leaving_atom": 123}, {"atoms": "Si2–N4", "group": "NH₂", "length_ang": 1.925, "bond_order": 0.52, "charge": -0.9, "hydrogen_bonds_accepted": 1, "angle_from_the_leaving_atom": 89}, {"atoms": "Si2–O10", "group": "OH", "length_ang": 1.856, "bond_order": 0.46, "charge": -0.88, "hydrogen_bonds_accepted": 1, "angle_from_the_leaving_atom": 85}], "other_changing_bonds": [{"atoms": "N4–H33", "length_ang": 1.356, "bond_order": 0.4}, {"atoms": "O11–H33", "length_ang": 1.175, "bond_order": 0.47}]}, {"point": "intermediate 2", "what": "an adduct", "molecules": "Si₂CH₁₃N₃O + NH₃ + 3 H₂O", "free_energy_at_25_C_kJ_per_mol": {"ωB97M-V": 8.0, "PBE0-D3(BJ)": 6.9, "r²SCAN-D4": 3.1, "LC-ωPBE-D3(BJ)": 6.8, "ωB97M-V in C-PCM": 15.0}, "energy_without_thermal_terms_by_ωB97M-V_kJ_per_mol": -65.8, "centre": "Si2", "centre's_charge": 1.66, "centre's_neighbours": [{"atoms": "Si2–N5", "group": "NH(Si), which leaves", "length_ang": 1.747, "bond_order": 0.75, "charge": -1.17, "hydrogen_bonds_accepted": 0}, {"atoms": "Si2–C1", "group": "CH₃", "length_ang": 1.886, "bond_order": 0.77, "charge": -0.91, "angle_from_the_leaving_atom": 120}, {"atoms": "Si2–N3", "group": "NH₂", "length_ang": 1.761, "bond_order": 0.74, "charge": -1.0, "hydrogen_bonds_accepted": 1, "angle_from_the_leaving_atom": 120}, {"atoms": "Si2–N4", "group": "NH₃", "length_ang": 2.12, "bond_order": 0.35, "charge": -0.77, "hydrogen_bonds_accepted": 0, "angle_from_the_leaving_atom": 86}, {"atoms": "Si2–O11", "group": "OH", "length_ang": 1.773, "bond_order": 0.55, "charge": -0.88, "hydrogen_bonds_accepted": 1, "angle_from_the_leaving_atom": 90}]}, {"point": "saddle 3", "what": "Between the two ends of its descents, H19 moves from O10 to N5.", "unstable_mode_per_cm": "943i", "that_mode_mostly_changes": ["O10–H19", "N5–H19"], "free_energy_at_25_C_kJ_per_mol": {"ωB97M-V": 45.2, "PBE0-D3(BJ)": 39.2, "r²SCAN-D4": 28.8, "LC-ωPBE-D3(BJ)": 39.6, "ωB97M-V in C-PCM": 57.8}, "energy_without_thermal_terms_by_ωB97M-V_kJ_per_mol": -20.2, "note": "By ωB97M-V, with the thermal terms, it lies under a neighbouring minimum, and so is no barrier from that side.", "centre": "Si2", "centre's_charge": 1.67, "centre's_neighbours": [{"atoms": "Si2–N5", "group": "NH₂(Si), which leaves", "length_ang": 1.921, "bond_order": 0.51, "charge": -1.02, "hydrogen_bonds_accepted": 0}, {"atoms": "Si2–C1", "group": "CH₃", "length_ang": 1.882, "bond_order": 0.77, "charge": -0.92, "angle_from_the_leaving_atom": 95}, {"atoms": "Si2–N3", "group": "NH₃", "length_ang": 2.071, "bond_order": 0.37, "charge": -0.76, "hydrogen_bonds_accepted": 0, "angle_from_the_leaving_atom": 176}, {"atoms": "Si2–N4", "group": "NH₂", "length_ang": 1.729, "bond_order": 0.82, "charge": -1.03, "hydrogen_bonds_accepted": 0, "angle_from_the_leaving_atom": 93}, {"atoms": "Si2–O7", "group": "OH", "length_ang": 1.678, "bond_order": 0.71, "charge": -0.94, "hydrogen_bonds_accepted": 0, "angle_from_the_leaving_atom": 94}], "other_changing_bonds": [{"atoms": "N5–H19", "length_ang": 1.241, "bond_order": 0.48}, {"atoms": "O10–H19", "length_ang": 1.284, "bond_order": 0.37}]}, {"point": "intermediate 3", "what": "an adduct", "molecules": "Si₂CH₁₄N₃O⁺ + NH₃ + OH⁻ + 2 H₂O", "free_energy_at_25_C_kJ_per_mol": {"ωB97M-V": 49.3, "PBE0-D3(BJ)": 43.3, "r²SCAN-D4": 35.4, "LC-ωPBE-D3(BJ)": 44.2, "ωB97M-V in C-PCM": 59.6}, "energy_without_thermal_terms_by_ωB97M-V_kJ_per_mol": -28.3, "centre": "Si2", "centre's_charge": 1.66, "centre's_neighbours": [{"atoms": "Si2–N5", "group": "NH₂(Si), which leaves", "length_ang": 2.008, "bond_order": 0.42, "charge": -0.95, "hydrogen_bonds_accepted": 0}, {"atoms": "Si2–C1", "group": "CH₃", "length_ang": 1.878, "bond_order": 0.78, "charge": -0.91, "angle_from_the_leaving_atom": 94}, {"atoms": "Si2–N3", "group": "NH₃", "length_ang": 1.99, "bond_order": 0.45, "charge": -0.78, "hydrogen_bonds_accepted": 0, "angle_from_the_leaving_atom": 174}, {"atoms": "Si2–N4", "group": "NH₂", "length_ang": 1.742, "bond_order": 0.78, "charge": -1.01, "hydrogen_bonds_accepted": 1, "angle_from_the_leaving_atom": 89}, {"atoms": "Si2–O10", "group": "OH", "length_ang": 1.666, "bond_order": 0.74, "charge": -0.92, "hydrogen_bonds_accepted": 0, "angle_from_the_leaving_atom": 85}]}, {"point": "saddle 4", "what": "Between the two ends of its descents, H31 moves from O10 to O9.", "unstable_mode_per_cm": "751i", "that_mode_mostly_changes": ["O9–H31", "O10–H31"], "free_energy_at_25_C_kJ_per_mol": {"ωB97M-V": 40.3, "PBE0-D3(BJ)": 33.9, "r²SCAN-D4": 23.6, "LC-ωPBE-D3(BJ)": 34.7, "ωB97M-V in C-PCM": 55.3}, "energy_without_thermal_terms_by_ωB97M-V_kJ_per_mol": -24.7, "note": "By ωB97M-V, with the thermal terms, it lies under a neighbouring minimum, and so is no barrier from that side.", "centre": "Si2", "centre's_charge": 1.66, "centre's_neighbours": [{"atoms": "Si2–N5", "group": "NH₂(Si), which leaves", "length_ang": 2.013, "bond_order": 0.41, "charge": -0.95, "hydrogen_bonds_accepted": 0}, {"atoms": "Si2–C1", "group": "CH₃", "length_ang": 1.882, "bond_order": 0.77, "charge": -0.92, "angle_from_the_leaving_atom": 95}, {"atoms": "Si2–N3", "group": "NH₃", "length_ang": 2.054, "bond_order": 0.39, "charge": -0.75, "hydrogen_bonds_accepted": 0, "angle_from_the_leaving_atom": 176}, {"atoms": "Si2–N4", "group": "NH₂", "length_ang": 1.755, "bond_order": 0.75, "charge": -1.01, "hydrogen_bonds_accepted": 1, "angle_from_the_leaving_atom": 90}, {"atoms": "Si2–O10", "group": "OH", "length_ang": 1.626, "bond_order": 0.85, "charge": -1.02, "hydrogen_bonds_accepted": 0, "angle_from_the_leaving_atom": 88}], "other_changing_bonds": [{"atoms": "O9–H31", "length_ang": 1.245, "bond_order": 0.4}, {"atoms": "O10–H31", "length_ang": 1.178, "bond_order": 0.46}]}, {"point": "intermediate 4", "what": "an adduct", "molecules": "Si₂CH₁₃N₃O + NH₃ + 3 H₂O", "free_energy_at_25_C_kJ_per_mol": {"ωB97M-V": 30.5, "PBE0-D3(BJ)": 25.6, "r²SCAN-D4": 20.3, "LC-ωPBE-D3(BJ)": 24.7, "ωB97M-V in C-PCM": 44.6}, "energy_without_thermal_terms_by_ωB97M-V_kJ_per_mol": -38.7, "centre": "Si2", "centre's_charge": 1.65, "centre's_neighbours": [{"atoms": "Si2–N5", "group": "NH₂(Si), which leaves", "length_ang": 2.045, "bond_order": 0.39, "charge": -0.95, "hydrogen_bonds_accepted": 0}, {"atoms": "Si2–C1", "group": "CH₃", "length_ang": 1.883, "bond_order": 0.77, "charge": -0.91, "angle_from_the_leaving_atom": 93}, {"atoms": "Si2–N3", "group": "NH₃", "length_ang": 2.064, "bond_order": 0.37, "charge": -0.76, "hydrogen_bonds_accepted": 0, "angle_from_the_leaving_atom": 175}, {"atoms": "Si2–N4", "group": "NH₂", "length_ang": 1.76, "bond_order": 0.75, "charge": -1.0, "hydrogen_bonds_accepted": 1, "angle_from_the_leaving_atom": 88}, {"atoms": "Si2–O10", "group": "O", "length_ang": 1.612, "bond_order": 0.89, "charge": -1.06, "hydrogen_bonds_accepted": 2, "angle_from_the_leaving_atom": 91}], "imaginary_modes_counted_as_real_per_cm": ["33i"]}, {"point": "saddle 5", "what": "Between the two ends of its descents, Si2–N5 breaks.", "unstable_mode_per_cm": "92i", "that_mode_mostly_changes": ["Si2–N5"], "free_energy_at_25_C_kJ_per_mol": {"ωB97M-V": 23.9, "PBE0-D3(BJ)": 24.7, "r²SCAN-D4": 17.2, "LC-ωPBE-D3(BJ)": 21.7, "ωB97M-V in C-PCM": 43.4}, "energy_without_thermal_terms_by_ωB97M-V_kJ_per_mol": -39.7, "note": "By ωB97M-V, with the thermal terms, it lies under a neighbouring minimum, and so is no barrier from that side.", "centre": "Si2", "centre's_charge": 1.66, "centre's_neighbours": [{"atoms": "Si2–N5", "group": "NH₂(Si), which leaves", "length_ang": 2.395, "bond_order": 0.21, "charge": -0.96, "hydrogen_bonds_accepted": 0}, {"atoms": "Si2–C1", "group": "CH₃", "length_ang": 1.872, "bond_order": 0.79, "charge": -0.91, "angle_from_the_leaving_atom": 87}, {"atoms": "Si2–N3", "group": "NH₃", "length_ang": 1.965, "bond_order": 0.45, "charge": -0.76, "hydrogen_bonds_accepted": 0, "angle_from_the_leaving_atom": 175}, {"atoms": "Si2–N4", "group": "NH₂", "length_ang": 1.727, "bond_order": 0.82, "charge": -1.03, "hydrogen_bonds_accepted": 0, "angle_from_the_leaving_atom": 84}, {"atoms": "Si2–O10", "group": "O", "length_ang": 1.604, "bond_order": 0.91, "charge": -1.03, "hydrogen_bonds_accepted": 3, "angle_from_the_leaving_atom": 87}]}, {"point": "the products' complex", "molecules": "SiCH₁₀N₂O₂ + SiH₅N + NH₃ + 2 H₂O", "free_energy_at_25_C_kJ_per_mol": {"ωB97M-V": -24.4, "PBE0-D3(BJ)": -23.3, "r²SCAN-D4": -35.7, "LC-ωPBE-D3(BJ)": -25.6, "ωB97M-V in C-PCM": -5.2}, "energy_without_thermal_terms_by_ωB97M-V_kJ_per_mol": -96.1, "centre": "Si2", "centre's_charge": 1.7, "centre's_neighbours": [{"atoms": "Si2–N5", "group": "NH₂(Si), which leaves", "length_ang": 3.67, "bond_order": 0, "charge": -1.04, "hydrogen_bonds_accepted": 1}, {"atoms": "Si2–C1", "group": "CH₃", "length_ang": 1.878, "bond_order": 0.77, "charge": -0.92}, {"atoms": "Si2–N3", "group": "NH₃", "length_ang": 2.07, "bond_order": 0.38, "charge": -0.76, "hydrogen_bonds_accepted": 0}, {"atoms": "Si2–N4", "group": "NH₃", "length_ang": 2.012, "bond_order": 0.4, "charge": -0.76, "hydrogen_bonds_accepted": 0}, {"atoms": "Si2–O7", "group": "OH", "length_ang": 1.69, "bond_order": 0.69, "charge": -0.92, "hydrogen_bonds_accepted": 0}, {"atoms": "Si2–O10", "group": "O", "length_ang": 1.604, "bond_order": 0.93, "charge": -1.07, "hydrogen_bonds_accepted": 3}], "imaginary_modes_counted_as_real_per_cm": ["22i", "16i"]}], "barrier": {"at_25_C_kJ_per_mol": {"ωB97M-V": 80.6, "PBE0-D3(BJ)": 71.1, "r²SCAN-D4": 64.3, "LC-ωPBE-D3(BJ)": 77.0, "ωB97M-V in C-PCM": 86.0}, "range_over_the_methods_kJ_per_mol": 21.7, "that_range_as_percent_of_ωB97M-V's_barrier": 27, "by_ωB97M-V_it_runs": "from the separate reactants to intermediate 1", "its_parts_by_ωB97M-V_kJ_per_mol": {"energy_in_a_vacuum": -4.3, "the_continuum": 2.8, "zero_point_energy": 19.0, "thermal_enthalpy": -7.2, "minus_T_times_entropy": 70.2}, "the_same_rise_by_the_structures'_B3LYP-D4_kJ_per_mol": 88.6}, "rates": [{"celsius": 25, "barrier_by_ωB97M-V_kJ_per_mol": 80.6, "log10_of_the_rate_per_second_with_1_mol_per_L_of_etchant": {"ωB97M-V": -1.3, "PBE0-D3(BJ)": 0.3, "r²SCAN-D4": 1.5, "LC-ωPBE-D3(BJ)": -0.7, "ωB97M-V in C-PCM": -2.3}, "log10_of_the_dilute_rate_constant_from_the_separate_reactants_by_ωB97M-V_L_per_mol_s": -1.3}, {"celsius": 80, "barrier_by_ωB97M-V_kJ_per_mol": 93.9, "log10_of_the_rate_per_second_with_1_mol_per_L_of_etchant": {"ωB97M-V": -1.0, "PBE0-D3(BJ)": 0.4, "r²SCAN-D4": 1.4, "LC-ωPBE-D3(BJ)": -0.4, "ωB97M-V in C-PCM": -1.8}}], "another_path": {"mechanism": "associative: the centre takes a new group, and the bond breaks afterwards", "points": ["the reactants' complex", {"point": "saddle 6", "what": "Between the two ends of its descents, Si2–O10 forms, H30 moves from O10 to N8 and H33 moves from O11 to N4.", "unstable_mode_per_cm": "94i", "that_mode_mostly_changes": ["Si2–O10"], "free_energy_at_25_C_kJ_per_mol": {"ωB97M-V": 83.7, "PBE0-D3(BJ)": 78.6, "r²SCAN-D4": 72.6, "LC-ωPBE-D3(BJ)": 80.6, "ωB97M-V in C-PCM": 93.6}, "energy_without_thermal_terms_by_ωB97M-V_kJ_per_mol": 17.6, "centre": "Si2", "centre's_charge": 1.66, "centre's_neighbours": [{"atoms": "Si2–N5", "group": "NH(Si), which leaves", "length_ang": 1.716, "bond_order": 0.81, "charge": -1.18, "hydrogen_bonds_accepted": 0}, {"atoms": "Si2–C1", "group": "CH₃", "length_ang": 1.859, "bond_order": 0.82, "charge": -0.91, "angle_from_the_leaving_atom": 116}, {"atoms": "Si2–N3", "group": "NH₂", "length_ang": 1.734, "bond_order": 0.8, "charge": -1.0, "hydrogen_bonds_accepted": 1, "angle_from_the_leaving_atom": 119}, {"atoms": "Si2–N4", "group": "NH₃", "length_ang": 1.872, "bond_order": 0.56, "charge": -0.8, "hydrogen_bonds_accepted": 0, "angle_from_the_leaving_atom": 98}, {"atoms": "Si2–O10", "group": "OH₂", "length_ang": 2.472, "bond_order": 0.15, "charge": -0.76, "hydrogen_bonds_accepted": 0, "angle_from_the_leaving_atom": 80}], "other_changing_bonds": [{"atoms": "N4–H33", "length_ang": 1.094, "bond_order": 0.68}, {"atoms": "O11–H33", "length_ang": 1.563, "bond_order": 0.19}], "other_imaginary_modes_counted_as_real_per_cm": ["23i"]}, "intermediate 2", "saddle 3", "intermediate 3", "saddle 4", "intermediate 4", "saddle 5", "the products' complex"], "barrier_at_25_C_kJ_per_mol": {"ωB97M-V": 83.7, "PBE0-D3(BJ)": 78.6, "r²SCAN-D4": 72.6, "LC-ωPBE-D3(BJ)": 80.6, "ωB97M-V in C-PCM": 93.6}}, "net_reaction": {"about": "That bond's reaction with the neutral reagent, between separate molecules in the continuum with no explicit water, each at 1 mol/L but for water, which is pure. Against eight measured equilibria, ωB97M-V's net reactions are 28 kJ/mol (109%) too favourable for the four in which HF replaces a borate's OH, and 6 (47%) off on average for the rest.", "smiles": "C[Si](N)(N)N[SiH3] + O >> C[Si](N)(N)O + N[SiH3]", "free_energy_at_25_C_kJ_per_mol": {"ωB97M-V": -41.6, "PBE0-D3(BJ)": -37.9, "r²SCAN-D4": -43.2, "LC-ωPBE-D3(BJ)": -37.4, "CCSD(T)": -39.6, "ωB97M-V in C-PCM": -45.2}, "energy_without_thermal_terms_by_ωB97M-V_kJ_per_mol": -27.0}, "other_saddles_or_held_points": {"about": "These are the structures' own B3LYP-D4 energies, with no thermal terms, above the reactants' complex. None is on the paths above.", "list": [{"between": ["intermediate 2", "an adduct"], "is_a_saddle": true, "energy_kJ_per_mol": 38.2, "changing_bonds_ang": ["N–H 1.26", "O–H 1.25", "O–H 1.73"]}, {"between": ["the products' complex", "an adduct"], "is_a_saddle": true, "energy_kJ_per_mol": 48.8, "changing_bonds_ang": ["Si–N 2.30"]}, {"between": ["intermediate 4", "intermediate 2"], "is_a_saddle": true, "energy_kJ_per_mol": 54.1, "changing_bonds_ang": ["N–H 1.22", "O–H 1.32"]}, {"between": ["the products' complex", "intermediate 2"], "is_a_saddle": true, "energy_kJ_per_mol": 60.7, "changing_bonds_ang": ["Si–N 1.98", "N–H 1.22", "O–H 1.30"]}, {"between": ["the products' complex", "intermediate 1"], "is_a_saddle": true, "energy_kJ_per_mol": 80.0, "changing_bonds_ang": ["Si–N 1.96", "N–H 1.39", "N–H 1.24"]}]}, "starts_in_the_search": 9409, "series": ["Si–NHSiH₃, with NH₂ or CH₃ on the centre, in which what changes is the number of CH₃ groups on the centre", "Si(CH₃)(NH₂)₂–NHSiH₃ with each etchant"], "structures_ang": {"the separate cluster": ["C -0.803 -0.212 -2.099", "Si 0.226 -0.008 -0.558", "N 0.788 1.567 -0.137", "N 1.670 -0.920 -0.812", "N -0.777 -0.439 0.795", "Si -0.579 0.009 2.448", "H -1.707 0.415 -2.049", "H -0.234 0.074 -2.998", "H -1.126 -1.260 -2.221", "H 0.125 2.284 0.151", "H 1.556 1.983 -0.659", "H 1.611 -1.806 -1.311", "H 2.357 -0.991 -0.062", "H -1.529 -1.103 0.607", "H 0.823 -0.178 2.911", "H -0.931 1.430 2.718", "H -1.470 -0.845 3.276"], "the reactants' complex": ["C -0.846 0.186 -3.175", "Si 0.212 0.065 -1.647", "N 1.666 -0.873 -1.873", "N 0.811 1.604 -1.087", "N -0.747 -0.660 -0.415", "Si -2.353 -1.290 -0.457", "O 2.176 1.431 1.402", "N -1.924 1.735 1.776", "O 2.798 -1.200 0.703", "O 0.667 -2.068 2.179", "O 0.182 0.551 3.127", "H -0.269 0.641 -3.996", "H -1.736 0.813 -2.999", "H -1.186 -0.807 -3.513", "H 2.409 -0.425 -2.413", "H 1.524 -1.809 -2.259", "H 0.090 2.306 -0.909", "H 1.526 2.040 -1.672", "H 0.959 -2.664 2.885", "H -2.493 -2.476 -1.346", "H -3.325 -0.276 -0.943", "H -2.723 -1.691 0.922", "H -0.270 -0.823 0.474", "H 1.482 1.182 2.059", "H -2.063 2.715 2.033", "H -1.685 1.718 0.782", "H -2.834 1.277 1.869", "H 2.432 -1.151 -0.222", "H 2.721 -0.267 1.014", "H 1.682 1.514 0.543", "H 1.487 -1.847 1.663", "H 0.246 -0.386 2.837", "H -0.615 0.935 2.655"], "saddle 1": ["C -1.566 2.412 1.061", "Si -0.886 0.921 0.118", "N -1.563 -0.669 0.491", "N -1.811 1.033 -1.472", "N 0.669 1.103 -0.668", "Si 2.184 1.513 0.031", "O 2.306 -2.597 -0.499", "N 1.311 -1.660 2.177", "O -0.293 -2.476 -1.211", "O 0.318 0.597 1.755", "O -0.921 -0.750 -3.287", "H -1.923 2.130 2.066", "H -0.777 3.171 1.199", "H -2.403 2.893 0.530", "H -2.496 -0.847 0.119", "H -1.538 -0.965 1.465", "H -2.821 0.927 -1.351", "H -1.691 1.946 -1.915", "H 0.639 1.154 -1.685", "H 2.150 2.669 0.966", "H 3.061 1.925 -1.109", "H 2.912 0.408 0.710", "H 1.370 -2.528 -0.832", "H 2.767 -1.839 -0.886", "H 2.054 -1.617 2.879", "H 1.721 -2.016 1.298", "H 0.616 -2.337 2.501", "H -0.466 -1.983 -2.047", "H -0.707 -1.876 -0.524", "H 0.792 -0.513 1.984", "H -0.031 0.957 2.582", "H -1.675 -1.015 -3.834", "H -1.300 -0.069 -2.614"], "intermediate 1": ["C -1.662 2.448 0.985", "Si -0.831 0.919 0.218", "N -1.553 -0.676 0.546", "N -1.773 1.007 -1.414", "N 0.694 1.116 -0.647", "Si 2.214 1.499 0.048", "O 2.223 -2.583 -0.464", "N 1.418 -1.699 2.123", "O -0.349 -2.477 -1.190", "O 0.279 0.660 1.722", "O -0.911 -0.719 -3.236", "H -1.391 3.344 0.399", "H -2.760 2.353 0.923", "H -1.401 2.651 2.036", "H -2.490 -0.832 0.175", "H -1.529 -0.991 1.514", "H -2.782 0.900 -1.285", "H -1.664 1.927 -1.849", "H 0.647 1.175 -1.662", "H 2.216 2.669 0.970", "H 3.111 1.876 -1.090", "H 2.921 0.392 0.747", "H 1.291 -2.531 -0.820", "H 2.704 -1.867 -0.906", "H 2.198 -1.619 2.782", "H 1.778 -2.037 1.202", "H 0.747 -2.380 2.491", "H -0.512 -1.968 -2.021", "H -0.744 -1.870 -0.492", "H 0.940 -0.736 1.994", "H -0.078 1.046 2.532", "H -1.666 -0.953 -3.796", "H -1.285 -0.040 -2.535"], "saddle 2": ["C -1.675 2.443 0.934", "Si -0.810 0.898 0.250", "N -1.554 -0.685 0.566", "N -1.748 0.967 -1.430", "N 0.710 1.076 -0.623", "Si 2.228 1.502 0.054", "O 2.189 -2.595 -0.471", "N 1.442 -1.688 2.112", "O -0.365 -2.462 -1.238", "O 0.258 0.677 1.752", "O -0.908 -0.671 -3.167", "H -1.369 3.328 0.349", "H -2.769 2.353 0.822", "H -1.462 2.659 1.993", "H -2.490 -0.840 0.193", "H -1.529 -1.010 1.530", "H -2.757 0.843 -1.308", "H -1.650 1.895 -1.850", "H 0.668 1.098 -1.639", "H 2.206 2.698 0.939", "H 3.121 1.849 -1.095", "H 2.938 0.425 0.795", "H 1.264 -2.530 -0.844", "H 2.703 -1.923 -0.943", "H 2.239 -1.603 2.749", "H 1.779 -2.022 1.179", "H 0.786 -2.375 2.497", "H -0.534 -1.897 -2.044", "H -0.751 -1.893 -0.511", "H 0.954 -0.735 2.003", "H -0.135 1.027 2.562", "H -1.652 -0.895 -3.744", "H -1.326 0.086 -2.370"], "intermediate 2": ["C -3.049 -1.107 -0.034", "Si -1.265 -0.506 -0.150", "N -0.332 -0.893 -1.592", "N -0.694 -2.433 0.524", "N -0.449 0.094 1.274", "Si -0.592 1.686 1.912", "O 2.319 -2.345 1.136", "N 2.799 1.982 -0.228", "O 0.213 2.650 -1.997", "O 2.415 -0.656 -0.973", "O -1.595 1.163 -0.650", "H -3.326 -1.270 1.022", "H -3.770 -0.392 -0.459", "H -3.180 -2.069 -0.556", "H 2.586 0.288 -0.680", "H -0.508 -0.293 -2.397", "H 2.319 -1.807 1.941", "H -1.160 -2.660 1.406", "H 0.082 -0.550 1.856", "H 0.075 1.665 3.247", "H 0.076 2.754 1.125", "H -1.997 2.121 2.138", "H -0.294 -1.861 -1.907", "H 3.654 2.433 -0.558", "H 2.725 2.184 0.771", "H 2.011 2.448 -0.689", "H -0.953 -3.173 -0.134", "H 2.404 -1.688 0.392", "H 0.606 2.049 -2.646", "H 0.319 -2.516 0.695", "H 1.448 -0.681 -1.209", "H -2.450 1.292 -1.082", "H -0.437 2.087 -1.498"], "saddle 3": ["C 2.026 -0.574 -0.040", "Si 0.982 0.972 -0.287", "N 2.711 2.019 -0.735", "N 0.748 2.113 0.992", "N -0.694 0.102 0.063", "Si -2.214 1.000 0.073", "O 0.577 1.365 -1.868", "N -0.466 -1.543 2.963", "O -1.318 -0.092 -3.307", "O -0.976 -1.912 -1.430", "O -1.828 -3.056 0.938", "H 1.500 -1.350 0.535", "H 2.968 -0.347 0.484", "H 2.291 -1.008 -1.019", "H 3.379 2.062 0.041", "H 2.516 2.983 -1.018", "H 1.453 2.783 1.285", "H -2.255 0.154 -3.332", "H -0.794 -0.878 -0.691", "H -2.181 2.059 -0.958", "H -3.338 0.076 -0.215", "H -2.438 1.613 1.406", "H 3.199 1.581 -1.520", "H -1.354 -2.494 1.602", "H -0.542 -2.212 3.734", "H -0.607 -0.379 0.968", "H 0.534 -1.376 2.827", "H -1.261 -0.873 -2.674", "H -0.863 -0.666 3.309", "H 0.055 1.974 1.721", "H -0.101 -2.293 -1.595", "H -0.167 0.900 -2.309", "H -1.539 -2.702 0.060"], "intermediate 3": ["C -1.949 1.252 1.515", "Si -0.722 0.469 0.328", "N 0.170 2.221 0.022", "N -1.069 0.385 -1.377", "N -1.462 -1.385 0.548", "Si -1.106 -2.193 2.102", "O 1.501 -0.166 -2.653", "N -0.146 -2.975 -1.474", "O 3.088 1.077 0.999", "O 0.679 -0.176 0.957", "O 2.593 1.866 -1.363", "H -1.437 1.563 2.441", "H -2.382 2.160 1.062", "H -2.781 0.590 1.798", "H -0.457 2.902 -0.418", "H 0.460 2.644 0.908", "H -1.736 -0.302 -1.723", "H -1.180 1.252 -1.900", "H -2.471 -1.372 0.362", "H -1.058 -1.202 3.195", "H 0.171 -2.920 1.971", "H -2.199 -3.159 2.372", "H 0.601 -0.094 -2.262", "H 1.982 0.612 -2.234", "H 0.669 -2.431 -1.767", "H -1.034 -1.982 -0.216", "H -0.705 -3.137 -2.315", "H 3.138 1.847 1.584", "H 2.983 1.461 0.042", "H 0.197 -3.889 -1.171", "H 1.520 0.344 1.013", "H 1.037 2.164 -0.572", "H 3.107 2.576 -1.772"], "saddle 4": ["C -1.511 1.741 1.597", "Si -0.572 0.644 0.389", "N 0.582 2.260 -0.139", "N -1.096 0.592 -1.285", "N -1.670 -0.997 0.778", "Si -1.223 -1.809 2.304", "O 1.099 -0.473 -2.797", "N -1.035 -2.902 -1.319", "O 3.019 0.660 0.868", "O 0.743 -0.172 0.885", "O 3.348 0.787 -1.719", "H -0.828 2.120 2.375", "H -1.923 2.617 1.069", "H -2.346 1.234 2.103", "H 0.045 3.056 -0.494", "H 1.116 2.602 0.664", "H -1.906 0.023 -1.524", "H -1.158 1.472 -1.794", "H -2.673 -0.781 0.744", "H -0.863 -0.816 3.335", "H -0.123 -2.755 2.040", "H -2.410 -2.568 2.773", "H 0.333 -0.144 -2.263", "H 1.880 -0.004 -2.423", "H -1.543 -2.733 -2.190", "H -1.494 -1.686 -0.004", "H -1.168 -3.889 -1.087", "H 3.576 -0.027 1.262", "H 3.268 0.752 -0.707", "H -0.043 -2.780 -1.536", "H 1.847 0.239 0.890", "H 1.270 2.016 -0.857", "H 3.459 1.724 -1.938"], "intermediate 4": ["C -1.054 1.472 1.055", "Si 0.075 0.606 -0.178", "N 0.889 2.436 -0.676", "N -0.448 0.471 -1.853", "N -0.767 -1.228 0.151", "Si -0.154 -1.995 1.638", "O 1.490 -1.128 -3.216", "N -3.672 -0.863 0.154", "O 2.959 -1.674 -0.898", "O 1.516 0.076 0.309", "O 2.714 1.314 2.257", "H -0.461 2.098 1.743", "H -1.747 2.142 0.519", "H -1.661 0.789 1.667", "H 0.222 3.148 -0.991", "H 1.375 2.823 0.137", "H -1.272 -0.098 -2.042", "H -0.518 1.324 -2.406", "H -1.816 -1.151 0.150", "H 1.102 -2.711 1.350", "H -1.170 -2.978 2.095", "H 0.018 -0.980 2.695", "H 0.815 -0.552 -2.774", "H 2.085 -1.382 -2.473", "H -4.243 -1.602 -0.263", "H -0.531 -1.822 -0.652", "H -3.881 -0.005 -0.362", "H 3.853 -1.304 -0.924", "H 2.229 0.835 1.504", "H -4.023 -0.724 1.104", "H 2.394 -0.979 -0.402", "H 1.594 2.338 -1.412", "H 2.088 1.307 2.995"], "saddle 5": ["C 0.345 -2.539 -0.079", "Si 0.763 -0.733 -0.339", "N 2.355 -1.109 -1.427", "N 1.717 0.080 0.848", "N -1.045 -0.241 1.152", "Si -1.050 -0.791 2.821", "O 0.770 0.465 -3.913", "N -0.668 3.066 1.859", "O -2.608 -0.591 -1.763", "O -0.075 0.050 -1.460", "O -0.600 2.656 -0.972", "H 0.615 -3.125 -0.974", "H 0.902 -2.956 0.774", "H -0.727 -2.699 0.106", "H 3.064 -1.669 -0.941", "H 2.101 -1.628 -2.274", "H 1.303 0.693 1.542", "H -1.513 2.834 2.386", "H 0.444 0.312 -2.973", "H -0.011 -0.022 3.542", "H -0.738 -2.236 2.846", "H -2.359 -0.575 3.493", "H 2.820 -0.252 -1.745", "H -1.812 -0.620 0.589", "H -0.634 2.757 0.013", "H 0.117 2.655 2.371", "H -0.558 4.080 1.931", "H -2.624 -1.516 -2.047", "H -1.631 -0.369 -1.664", "H 2.657 0.395 0.621", "H -0.399 1.695 -1.128", "H 0.194 1.158 -4.266", "H -1.116 0.778 1.069"], "the products' complex": ["C 2.501 -0.555 -2.077", "Si 1.030 -0.335 -0.930", "N -0.092 0.400 -2.507", "N 1.984 -1.254 0.584", "N -0.129 -0.036 2.539", "Si -1.735 -0.617 2.762", "O -0.050 -1.631 -0.821", "N -3.324 0.176 -0.719", "O 2.655 1.985 1.478", "O 0.803 1.010 -0.086", "O -1.538 2.280 -0.072", "H 2.534 0.213 -2.866", "H 2.446 -1.538 -2.575", "H 3.456 -0.515 -1.530", "H 0.317 1.283 -2.826", "H -0.143 -0.214 -3.326", "H 2.849 -0.769 0.833", "H 2.226 -2.231 0.394", "H 0.104 0.448 1.660", "H -2.070 -1.545 1.655", "H -1.789 -1.348 4.055", "H -2.805 0.423 2.799", "H -1.055 0.616 -2.231", "H 0.313 0.442 3.324", "H -3.708 0.197 -1.666", "H -4.123 0.163 -0.081", "H -2.852 -0.724 -0.612", "H 1.939 1.590 0.881", "H 2.517 1.566 2.339", "H 1.382 -1.233 1.419", "H -0.649 1.821 -0.084", "H -0.816 -1.627 -1.410", "H -2.181 1.560 -0.303"], "saddle 6": ["C -1.473 2.098 1.342", "Si -0.801 0.649 0.391", "N -1.387 -0.942 0.756", "N -1.752 0.826 -1.212", "N 0.782 0.834 -0.246", "Si 2.241 1.437 0.449", "O 1.255 0.436 -3.279", "N 1.610 -2.261 2.133", "O -0.097 -2.697 -1.166", "O 0.528 0.206 2.428", "O -0.909 -0.948 -2.996", "H -1.320 3.023 0.761", "H -2.558 1.970 1.490", "H -1.004 2.230 2.325", "H -2.337 -1.159 0.453", "H -1.248 -1.295 1.699", "H -2.765 0.742 -1.077", "H -1.599 1.748 -1.633", "H 0.875 0.663 -1.256", "H 1.996 2.554 1.394", "H 3.062 1.960 -0.678", "H 3.073 0.419 1.142", "H 0.388 -0.100 -3.258", "H 1.015 1.289 -3.669", "H 0.963 -3.025 2.341", "H 2.465 -2.446 2.663", "H 1.852 -2.346 1.143", "H -0.394 -2.130 -1.938", "H -0.459 -2.191 -0.403", "H 0.931 -0.724 2.387", "H 0.004 0.238 3.241", "H -1.470 -1.147 -3.758", "H -1.469 0.088 -1.968"]}, "run_times": ["search by a learned potential (OrbMol-v2) plus a model of solvation (33 atoms): 989 s on 32 vCPUs (AMD EPYC).", "convergence of saddles, with the descents to their ends, by B3LYP-D4 in C-PCM water, in PySCF, 14 runs (33 atoms): 419 to 2,697 s each on 8 vCPUs (AMD EPYC, Intel Xeon).", "relaxation of the lowest candidates by B3LYP-D4 in C-PCM water, in PySCF, 8 runs (33 atoms): 150 to 1,046 s each on 8 vCPUs (AMD EPYC, Intel Xeon).", "vibrations by B3LYP-D4 in C-PCM water, in PySCF, 12 runs (33 atoms): 585 to 1,810 s each on 32 vCPUs (AMD EPYC).", "def2-TZVPD single points in PySCF, in four functionals in SMD water, and in ωB97M-V also in C-PCM and a vacuum, 21 runs (3 to 33 atoms): 18 to 1,822 s each on 4 vCPUs (AMD EPYC, Intel Xeon).", "search by a learned potential (OrbMol-v2) plus a model of solvation, 3 runs (13 to 17 atoms): 73 to 433 s each on 16 vCPUs (AMD EPYC, Intel Xeon).", "relaxation of the lowest candidates by B3LYP-D4 in C-PCM water, in PySCF, 5 runs (3 to 17 atoms): 17 to 327 s each on 4 vCPUs (AMD EPYC).", "vibrations by B3LYP-D4 in C-PCM water, in PySCF (17 atoms): 150 s on 16 vCPUs (AMD EPYC).", "vibrations by B3LYP-D4 in C-PCM water, in PySCF, 4 runs (3 to 16 atoms): 7 to 267 s each on 4 vCPUs (AMD EPYC).", "search by a learned potential (OrbMol-v2) plus a model of solvation, 2 runs (3 to 7 atoms): 10 to 22 s each on 4 vCPUs (AMD EPYC)."]}